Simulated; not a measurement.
{"formula": "CsKTcO4", "space_group": "P2_1/m", "property": "relaxed structure and formation energy", "method": {"name": "r²SCAN", "program": "dft", "known_error": "On oxides and halides in our tests, it missed measured formation enthalpies by 0.07 eV per atom and volumes by 1% on average. Its competing phases and elements may have used any of our builds. Put on one zero, their energies agreed within 0.13 meV per atom in nine of ten, but about one magnetic run in fifty ended in another state."}, "notes": ["A learned potential took the relaxation's first steps, and DFT finished it. No distortion of lower symmetry was looked for, except any that an order of spins or orbitals brings, so the crystal may be unstable against one.", "The hull is built from a list of measured and predicted phases of these elements, in the same method. Most of those were relaxed by a learned potential and then loosely by DFT, which in a few left the potential's cell as it was.", "In our tests the cohesive energies of 22 transition metals missed by 0.4 eV per atom on average, and a compound carries its elements' errors in proportion.", "The density takes Tc's mass number as 98.", "A label such as O1 counts that element's sites, in the structure's order.", "The formation energy is relative to bcc Cs, bcc K, hcp Tc and O₂ molecules.", "Our list of phases has no other structure of this formula, so none was compared.", "Technetium has no stable isotope, so this crystal is radioactive.", "r²SCAN can choose the wrong magnetic order, or give one to a crystal that really has none."], "caution": "Some of these results are doubtful; see the notes after them.", "values": {"formation_energy_eV_per_atom": -1.827, "energy_above_hull_meV_per_atom": 32, "cohesive_energy_eV_per_atom": 4.56, "band_gap_eV": 0.24, "gap_is_direct": false, "least_direct_gap_eV": 0.27, "density_g_per_cm3": 3.53, "volume_Å3_per_atom": 22.41, "magnetic_order": "ferromagnetic", "kind_of_order_is_decided_in_this_method": false, "net_moment_μB_per_formula_unit": 1.0, "dimensions_of_bonding": 3, "is_polar": false, "nearest_neighbours_Å": {"Tc–O": 1.76, "K–O": 2.69, "Cs–O": 3.04}, "neighbours": {"Cs": "8 O at 3.04 to 3.37 Å", "K": "8 O (6 at 2.69 to 2.95 and 2 at 3.51 Å) and 2 Tc at 3.42 and 3.45 Å [1 more O at 3.94 Å]", "Tc": "4 O (1 at 1.76 and 3 at 1.77 Å) [TcO₄ tetrahedron, angles 103 to 113°]", "O1": "1 Tc at 1.76 Å, 3 K (1 at 2.76 and 2 at 3.51 Å) and 1 Cs at 3.04 Å", "O2": "1 Tc at 1.77 Å, 1 K at 2.71 Å and 3 Cs (1 at 3.09 and 2 at 3.37 Å)", "O3": "1 Tc at 1.77 Å, 2 K at 2.69 and 2.95 Å and 2 Cs at 3.16 and 3.31 Å"}, "shortest_distances_of_other_pairs_Å": {"Cs–Tc": 3.86, "Cs–K": 3.94}, "lowest_mixture_of_other_formulas": [{"formula": "Cs3KTc2O8", "space_group": "P-3m1", "share_of_atoms": 0.667, "formation_energy_eV_per_atom": -1.862, "structure_is_from": "Alexandria"}, {"formula": "K2TcO4", "space_group": "C2/m", "share_of_atoms": 0.333, "formation_energy_eV_per_atom": -1.853, "structure_is_by_analogy": true}], "energy_above_that_mixture_meV_per_atom": 32}, "structure": {"cell": {"a": 6.565, "b": 6.397, "c": 7.874, "beta": 108.42}, "sites": [["Cs", "2e", 0.2007, 0.25, 0.4367], ["K", "2e", 0.2989, 0.25, 0.9573], ["Tc", "2e", 0.7501, 0.25, 0.8227], ["O", "2e", 0.9235, 0.25, 0.0452], ["O", "2e", 0.9207, 0.25, 0.6872], ["O", "4f", 0.4273, 0.5337, 0.221]], "relaxed_in": "r²SCAN", "before_relaxation": {"source": "a calculated one from the Alexandria database", "space_group": "P2_1/m", "cell": {"a": 6.627, "b": 6.625, "c": 7.994, "beta": 108.19}, "sites": [["Cs", "2e", 0.201, 0.25, 0.4334], ["K", "2e", 0.3042, 0.25, 0.964], ["Tc", "2e", 0.7544, 0.25, 0.822], ["O", "2e", 0.9182, 0.25, 0.0467], ["O", "2e", 0.9244, 0.25, 0.6852], ["O", "4f", 0.42, 0.5348, 0.2214]]}}, "notes_on_the_results": {"notes": ["The magnetic order is undecided, since the lowest states are too close to rank with confidence.", "The band gap is indirect, from the zone-boundary point k = (0, 0, 0.5) to Γ. Both edges of the gap belong to the majority spin. The least direct gap within one spin lies at the zone-boundary point k = (0, 0, 0.5). Here k is in the reciprocal axes of the conventional cell.", "Without a U, the gap in r²SCAN of a compound with moments on an open d shell can be several times too narrow."]}, "run_times": {"relaxation_and_ground_state": ["The learned potential PET-MAD, first guess at the structure, which DFT may not use (14 atoms): 10 s on 4 vCPUs (AMD EPYC).", "r²SCAN single point, 6 runs (14 atoms): from 9 s (40 k-points, light settings) to 42 s (40 k-points, spin-polarised, light settings) on 4 vCPUs (Intel Xeon), summing to 2.9 min.", "r²SCAN single point, 12 runs (spin-polarised): from 6 s (28 atoms, 20 k-points, light settings) to 33 s (14 atoms, 192 k-points) on 16 vCPUs, summing to 2.7 min.", "r²SCAN relaxation (14 atoms, 60 k-points, spin-polarised, 6 steps): 62 s on 16 vCPUs (Intel Xeon).", "r²SCAN single point with band energies, 2 runs (14 atoms, 120 k-points, spin-polarised): 10 s (bands at 32 k-points) and 13 s (bands at 152 k-points) on 16 vCPUs (AMD EPYC).", "Together these used 78 vCPU-minutes."]}}